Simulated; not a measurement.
{"formula": "NbFeNiRh", "space_group": "Pmmm", "property": "magnetic moments under pressure", "method": {"name": "r²SCAN, from cells of slightly less and more volume with the shape and atoms relaxed, at 0 K", "program": "dft", "known_error": "In our tests of r²SCAN on three strongly magnetic metals, the net moment's fall with pressure was within 12% of the measured one in two of them, but three times too small in YFe₂, and in 29 crystals whose d ln m/d ln V was 1 or more, another meta-GGA found no magnetic order in half, and typically differed by a factor of two in the rest."}, "notes": ["The remaining notes are on the crystal's structure and ground state.", "r²SCAN puts the magnetic metals Cr, Fe and Co too low in energy beside many of their compounds, so one that has been made can seem unstable, most of all where that element is among its competing phases.", "r²SCAN can give a metal moments that are too large, or that the real one lacks, and can choose the wrong order."], "values": {"log_moment_slope_with_log_volume": 1.28, "hydrostatic_bulk_modulus_GPa": 214}, "structure": {"cell": {"a": 3.753, "b": 3.757, "c": 3.765}, "sites": [["Nb", "1a", 0, 0, 0], ["Fe", "1f", 0.5, 0.5, 0], ["Ni", "1g", 0, 0.5, 0.5], ["Rh", "1d", 0.5, 0, 0.5]], "relaxed_in": "r²SCAN", "starting_structure": "a calculated one from the Alexandria database"}, "ground_state": {"method": "r²SCAN", "program": "dft", "energy_above_hull_meV_per_atom": 42, "magnetic_order": "ferrimagnetic"}, "notes_on_the_results": {"notes": ["With 2% less and more volume (steps of 0.02 in ln V), and the shape and atoms relaxed, in the same magnetic order, the pressure changes by +4.49 and −4.08 GPa, which is a bulk modulus of 214 GPa. Each 1% of volume changes a by 0.33%, b by 0.39% and c by 0.28%.", "The integral of the spin density's size, which is 0.96 μB per atom, changes by −2.55% when squeezed and by +2.57% when stretched, so d ln m/d ln V is 1.28. The net moment changes by −0.006 and +0.005 μB per formula unit."]}, "run_times": {"this_property": ["r²SCAN relaxation in a fixed cell, 6 runs (4 atoms, 4,056 k-points, spin-polarised, 1 step): 11 to 32 s each on 16 vCPUs, summing to 2.1 min."]}}